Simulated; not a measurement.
{"defect": "a dangling bond on Si, backed by three N", "passivant": "As in place of the Si", "place": "1.0 Å into the amorphous Si₃N₄ from interface 2, the N face, (000-1), of GaN under Si₃N₄", "stack": "Si₃N₄ on the polar faces of GaN", "series": ["one dangling bond's passivants (at H168, a dangling bond on Si, backed by three N) in a stack of Si₃N₄ on the polar faces of GaN, by the passivant", "As in place of the Si on the dangling bonds in a stack of Si₃N₄ on the polar faces of GaN", "As in place of the X (X is the site's own atom), at the dangling bond that H168 leaves in a stack of Si₃N₄ on the polar faces of Al₀.₂₅Ga₀.₇₅N, and in stacks of the same bonding, by the channel's share of Al"], "model": "The clean cell has 292 atoms and is 11.5 × 11.5 Å in the plane. It repeats 12 Å of GaN and 11 Å of amorphous Si₃N₄, with no vacuum. In the plane the GaN has r²SCAN's lattice constant (a = 3.184 Å). The film is one small network of about 3.0 g/cm³, which stands in for the glass. 10% of its atoms are H, which its band edges and permittivity leave out. Interface 1 has 13 Ga–N bonds to the film. Interface 2 has seven N–Si bonds to the film, with three threefold N atoms left unbonded to it. Both faces' bonding was chosen by counting electrons, to fill every bond and to offset the crystal's polarisation. In r²SCAN the highest filled level, which lies mostly on N in the film, is 0.4 eV over the channel's valence edge. The cell has one twofold N atom, five fourfold N atoms and one fivefold Si atom. The cell is one of 48 networks that were annealed by switching bonds under a model of springs, with 21 H atoms on chosen sorts of site. The learned potential PET-MAD relaxed the lowest, and r²SCAN chose among eight for a low energy, a clean gap, a small field in the channel and a usual density. The cell was aged until 47 anneals and pushes with PET-MAD proposed nothing that r²SCAN put 0.01 eV lower. r²SCAN then relaxed its atoms and its period. A real interface has many local structures, and this is only one.", "method": "Plane-wave PAW DFT in our DFT code, with waves that fade out about a cutoff of 510 eV and end at 561, the one k-point (¼, ¼, ¼) and 0.01 eV of Gaussian smearing. The meta-GGA r²SCAN and the screened hybrid HSE06 each relaxed all the atoms, at a fixed lattice. The learned potential PET-MAD, which knows no charge, relaxed 12 starts of the bare defect and 15 with the passivant, and proposed their forms. Rough neutral single points, and then the relaxed states' orbitals, suggested which charges could be stable with the Fermi level between about 0.0 and 4.8 eV on HSE06's scale below. No charge past ±4 was tried, nor past ±2 in a cell that differs from the clean one only by an O atom or an added H. r²SCAN relaxed the likeliest forms, and any that were built by rule, with the charge +1, 0 or −1 when bare and +2, +1, 0, −1 or −2 with the passivant. HSE06 relaxed the lowest of them, and further starts. Each charge's lowest state was then solved again with a free spin and a search for lower electronic states. A charge counts only if it stays at the defect, and its periodic images are removed by this study's own solution of Komsa and Pasquarello's model for layered dielectrics. The single points are only of the charges that HSE06 holds. So small a cell can't show a shallow level. A layer's band edges are calculated apart, in the same functional on a k-mesh, and lined up by the potential at its inner atoms. They are the bulk material's, and lack a thin layer's confinement, though a monolayer's are those of the lone sheet. A crystal's have r²SCAN's shift from spin–orbit coupling, which nothing else has, and a glass's lie in the tails of its bands. No energy has vibrations or temperature.", "known_errors": "Against 10 measured activation energies of H₂'s reaction with dangling bonds and of the H's loss, with zero-point terms, HSE06 was 0.35 eV off on average (16% of their size). That missed our marks, but beat predicting no change between like cases. The others' mean misses were: HISS 0.36 eV (17%), r²SCAN 0.39 eV (18%). At the Si and Ge of a channel, its barriers counted from H₂ in the gas were on average 0.33 eV too low (21%), and its energies to free an H atom 0.48 eV too high (18%). Some of the measured barriers count from H₂ dissolved in the oxide, which could move that first error by 0.1 eV (6%) either way. Those are all in Si, SiGe, SiC or SiO₂, and no other material's, passivant's or step's energy was checked. r²SCAN's anharmonic X–H stretches were on average 2.6% from 12 measured ones, some of them on free surfaces. That failed our check, as it did no better between like cases than predicting no change. Against 10 measured levels of dangling bonds at Si and SiC under SiO₂, HSE06 was 0.58 eV off on average (28% of the gap). That failed our check, as it did no better between like cases than predicting no change. On Si its +1/0 levels were on average 0.31 eV too low (28%), and its 0/−1 levels 0.13 eV too high (12%). On SiC those of a C adatom over a second-layer C, which may not be the measured centre, were 2.01 eV too high (62%). On the hollow site, which was tried afterwards, its +1/0 level was 0.43 eV too low (13%), and its 0/−1 level 0.92 eV too high (28%). Against 46 measured levels of main-group defects in bulk crystals, placed in the middle of such stacks' channels, HSE06 gave a value for 43, and was 0.13 eV off on average (7% of the gap). That missed our marks, but beat predicting no change between like cases. Against 24 measured levels of transition metals placed likewise, HSE06 was 0.18 eV off on average (13% of the gap). That passed our check. Against 9 measured levels in insulators, which are less surely assigned, HSE06 gave a value for 7, and was 0.54 eV off on average (8% of the insulator's calculated gap), mostly too low. That missed our marks, but beat predicting no change between like cases. Against 36 measured valence offsets at insulators, HSE06 was 0.73 eV off on average (36% of their size), mostly too low. That missed our marks, but beat predicting no change between like cases. HSE06's isotropic hyperfine couplings were a median of 22% from 9 measured ones. That missed our marks, but beat predicting no change between like cases. This stack's HSE06 barrier for holes from amorphous Si₃N₄ into GaN, at its (0001) face, is 0.10 eV (23%) over the median of 4 laboratories' measurements, which span 1.6 eV. This stack's HSE06 barrier for holes from GaN into amorphous Si₃N₄, at its (000-1) face, is 0.51 eV (11% of the latter layer's calculated gap) under the median of 2 laboratories' measurements. At the nitride's K centre (a dangling bond on Si with three N behind it), HSE06 had the neutral's spin on that Si, as measured, at 6 of 6 sites, and the measured negative U at 2 of 6 sites (with no value at 1). The mean of its two levels was 1.22 eV too low (27% of the gap). This is no independent check. A 4×4 k-mesh moved r²SCAN's formation energies of seven defects by up to 0.03 eV (about 1%) in a stack on Si that is 12 Å wide, and a Si vacancy's by 0.18 eV (about 5%) in one of 11 Å. The search for forms had one round unless the method says two, and it can miss a lower one, above all in a glass. After one round, a harder search put some charge over 0.1 eV lower in r²SCAN in 18 of 70 random defects, by 0.55 eV on average (19% of those formation energies) and up to 1.3. After two, a third round did so in 8 of 50 others, by 0.47 eV on average (23% of those formation energies) and up to 1.0. A state with fewer than two unpaired electrons had our DFT code's light search for lower electronic states, and its standard one lowered none of 180 such states. In 139 defects, VASP's r²SCAN levels on the same structures differed by 0.02 eV on average (0.8% of the first layer's HSE06 gap). In 73 cases drawn at random, a wider search from another seed found a passivated form over 0.1 eV lower in r²SCAN for 21, by up to 3.44 eV (74% of its binding energy). In 69 cases, VASP's r²SCAN binding energy on the same structures differed by 0.03 eV on average (0.5%).", "notes": ["Where a charge has rebonded, that goes into its binding and reaction energies too.", "In HSE06 the valence band of amorphous Si₃N₄ reaches into the gap of GaN, to 0.31 eV, so a level or a Fermi level under that lies in that band.", "At a level outside the gap of GaN, one of the two charges would in time give its carrier to those bands. It stays at the defect here, since this thin cell's gap is wider or its own atoms hold it.", "Bare: The defect may have further levels in its own layer's wider gap, since a charge whose orbital lies in the bands of GaN can't be kept on it here.", "With the passivant: In HSE06's charge +1 every held start rebonded, so that the defect left the site at which it was made, or spread into the glass. A level to a charge that stayed includes that rearrangement, which needn't be undone when the carrier returns.", "With the passivant: The defect may have further levels in its own layer's wider gap, since a charge whose orbital lies in the bands of GaN can't be kept on it here.", "With the passivant: A level within about 1 eV of an edge of amorphous Si₃N₄ may be that of a carrier which the glass traps by itself, beside the defect."], "conventions": "Edges, levels and orbitals count from each functional's own valence edge of GaN, where that layer comes nearest to the bare defect. A built-in field makes that edge vary with depth, which moves any energy that changes the charge. A binding energy is what it takes to remove the passivant, and a reaction energy is negative where passivation gives energy off. A solid element has its r²SCAN structure, with rVV10 for As, a dense k-mesh, and no spin unless it's Cr, Mn, Fe, Co or Ni. An energy at an edge or at mid-gap has the Fermi level there in GaN, and each defect in its lowest held charge. Atoms keep their numbers in the clean stack, added ones follow those, and z runs across the layers. Each near atom is at its periodic image nearest the defect, so a bond may cross the cell's edge. An IAO charge is an atom's charge in our DFT code's intrinsic atomic orbitals.", "band_edges_eV": {"HSE06": {"GaN": {"valence": 0.0, "conduction": 3.21}, "amorphous Si₃N₄": {"valence": 0.31, "conduction": 4.76}}, "HISS": {"GaN": {"valence": 0.0, "conduction": 4.06}, "amorphous Si₃N₄": {"valence": 0.24, "conduction": 5.52}}, "TASK": {"GaN": {"valence": 0.0, "conduction": 3.11}, "amorphous Si₃N₄": {"valence": 0.4, "conduction": 4.91}}, "r²SCAN": {"GaN": {"valence": 0.0, "conduction": 2.36}, "amorphous Si₃N₄": {"valence": 0.4, "conduction": 3.95}}, "G₀W₀ from HSE06, in the bulk crystal, on HSE06's scale, with no like correction to the defect's levels": {"known_error": "G₀W₀'s edges aren't shown to be better than the hybrids'. It has no vertex terms or vibrations, its gap of Si is 1.41 eV, or 26% over the 1.12 measured at room temperature, and a start from r²SCAN made seven crystals' gaps 6 to 15% narrower.", "GaN": {"valence": -0.8, "conduction": 3.11}}}, "reaction_energy_at_mid-gap_eV": {"exchanging atoms with grey As and Si": {"HSE06": 2.56, "HISS": 2.57, "r²SCAN": 2.39}}, "effect on the gap of GaN": {"bare, it has a deep level in the gap; with the passivant, it has a deep level in the gap, with a charge that has rebonded": ["HSE06", "HISS"], "bare, it has a deep level in the gap; with the passivant, it is neutral across the gap": ["TASK"], "bare, it has the charge +1 across the gap, as a fixed charge or an ionised donor; with the passivant, it is neutral across the gap": ["r²SCAN"]}, "lowest_held_charges_as_the_Fermi_level_rises_through_that_gap": {"bare": {"HSE06": ["+1", "0"], "HISS": ["+1", "0", "−1"], "TASK": ["+1", "0", "−1"], "r²SCAN": ["+1"]}, "passivated": {"HSE06": ["+1", "0"], "HISS": ["+1", "0", "−1", "−2"], "TASK": ["0"], "r²SCAN": ["0"]}}, "charge_transition_levels_eV": {"bare": {"+1/0": {"HSE06": 3.06, "HISS": 3.36, "TASK": 2.65, "r²SCAN": 2.37}, "0/−1": {"HSE06": 3.23, "HISS": 3.79, "TASK": 3.09, "r²SCAN": 2.71}}, "passivated": {"+1/0": {"HSE06": 0.28, "HISS": 0.54, "TASK": -0.16, "r²SCAN": -0.13}, "0/−1, which are never the lowest together in HSE06": {"HSE06": 3.36, "HISS": 3.7, "TASK": 3.11, "r²SCAN": 2.69}, "0/−2": {"HSE06": 3.35, "HISS": 3.75, "TASK": 3.14, "r²SCAN": 2.76}, "−1/−2, which are never the lowest together in HSE06": {"HSE06": 3.33, "HISS": 3.79, "TASK": 3.17, "r²SCAN": 2.83}}}, "agreement_of_the_functionals": {"all_give_the_reaction_with_the_elements_one_sign": true}, "bare_at_mid-gap_in_HSE06": [{"charge": "+1", "net_spin_moment_mu_B": 0, "atoms": [{"atom": "Si167", "bonds_angstrom": {"N259": 1.722, "N248": 1.754, "N8": 1.776, "N7": 1.936}, "bond_angles_degrees": [93.6, 105.9, 110.9, 113.9, 115.3, 115.9], "iao_charge": 1.46, "iao_charge_in_the_clean_stack": 1.28}], "new_bonds_angstrom": {"N7–Si167": 1.94}, "largest_move_of_a_host_atom_angstrom": {"within 5 Å": 1.27, "beyond": 0.14}, "included_correction_for_periodic_images_eV": 0.1}], "passivated_in_HSE06": [{"charge": "+1", "net_spin_moment_mu_B": 1, "atoms": [{"atom": "As293", "bonds_angstrom": {"N259": 1.821, "N8": 1.992, "N5": 2.055}, "bond_angles_degrees": [84.9, 103.4, 107.6], "iao_charge": 1.03}, {"atom": "N248", "bonds_angstrom": {"Si219": 1.696, "Si189": 1.717}, "bond_angles_degrees": [134.9], "iao_charge": -0.81, "iao_charge_in_the_clean_stack": -1.08}], "new_bonds_angstrom": {"N5–As293": 2.06, "N8–As293": 1.99, "N259–As293": 1.82}, "largest_move_of_a_host_atom_angstrom": {"within 5 Å": 0.43, "beyond": 0.18}, "hirshfeld_spins": {"N248": 0.67, "N235": 0.1}, "hyperfine_couplings_MHz": [{"atom": "N248", "isotope": "N-14", "isotropic": 25.5, "principal_values": [-11.5, -10.4, 98.3]}, {"atom": "Si219", "isotope": "Si-29", "isotropic": 36.9, "principal_values": [34.2, 38.1, 38.5]}, {"atom": "N235", "isotope": "N-14", "isotropic": 23.5, "principal_values": [17.5, 17.7, 35.2]}, {"atom": "Si189", "isotope": "Si-29", "isotropic": 32.3, "principal_values": [31.7, 32.1, 33.1]}], "localised_orbitals": [{"eV": 1.8, "spin": "down", "filling": 0.0, "share_on_the_near_atoms": 0.65, "largest_shares": {"N248": 0.63, "N235": 0.1}}], "included_correction_for_periodic_images_eV": 0.1}, {"charge": "0", "net_spin_moment_mu_B": 0, "atoms": [{"atom": "As293", "bonds_angstrom": {"N259": 1.896, "N8": 1.9, "N248": 1.997}, "bond_angles_degrees": [101.1, 101.2, 103.7], "iao_charge": 1.02}], "new_bonds_angstrom": {"N8–As293": 1.9, "N248–As293": 2.0, "N259–As293": 1.9}, "largest_move_of_a_host_atom_angstrom": {"within 5 Å": 0.06, "beyond": 0.03}, "included_correction_for_periodic_images_eV": 0.0, "near_atoms_angstrom": {"As293": [0.0, 0.0, 0.0], "N259": [-1.2, -1.39, -0.46], "N8": [0.14, -0.25, 1.88], "N248": [1.72, -0.73, -0.71], "N273": [-0.24, -0.13, -2.66], "Si195": [-0.77, -1.68, -2.1], "Si189": [1.46, -1.0, -2.41], "Ga23": [-1.23, 1.03, 2.55], "H163": [-0.67, 2.89, 0.98], "Ga26": [1.88, 0.32, 2.54], "Ga20": [-0.27, -2.06, 2.47], "Si219": [3.3, -0.63, -0.01], "H174": [2.29, 2.29, 1.0], "Si188": [-2.26, -2.63, 0.2], "N11": [-0.71, 2.84, 1.99], "N5": [-2.91, 0.54, 1.97], "Si227": [-1.4, 1.25, -3.03]}}, {"charge": "−1", "net_spin_moment_mu_B": 1, "atoms": [{"atom": "As293", "bonds_angstrom": {"N259": 1.86, "N8": 1.999}, "bond_angles_degrees": [100.0], "iao_charge": 0.68}, {"atom": "Si189", "bonds_angstrom": {"N248": 1.628, "N235": 1.669, "N257": 1.719, "N179": 2.094}, "bond_angles_degrees": [76.1, 103.8, 112.2, 118.5, 119.4, 126.1], "iao_charge": 1.43, "iao_charge_in_the_clean_stack": 1.46}, {"atom": "N273", "bonds_angstrom": {"Si195": 1.666, "Si227": 1.667}, "bond_angles_degrees": [140.2], "iao_charge": -1.15, "iao_charge_in_the_clean_stack": -1.07}], "new_bonds_angstrom": {"N8–As293": 2.0, "N179–Si189": 2.09, "Si223–N250": 2.16, "N259–As293": 1.86}, "broken_bonds_angstrom": {"Si189–N273": 3.37}, "largest_move_of_a_host_atom_angstrom": {"within 5 Å": 1.28, "beyond": 0.35}, "hirshfeld_spins": {"As293": 0.64}, "hyperfine_couplings_MHz": [{"atom": "As293", "isotope": "As-75", "isotropic": -12.2, "principal_values": [-287.0, -270.2, 520.6]}, {"atom": "N248", "isotope": "N-14", "isotropic": 14.7, "principal_values": [13.3, 13.3, 17.4]}, {"atom": "Ga23", "isotope": "Ga-69", "isotropic": 11.6, "principal_values": [7.4, 10.3, 17.1]}, {"atom": "N5", "isotope": "N-14", "isotropic": 7.6, "principal_values": [6.5, 6.6, 9.8]}], "localised_orbitals": [{"eV": 0.98, "spin": "up", "filling": 1.0, "share_on_the_near_atoms": 0.64, "largest_shares": {"N273": 0.4, "N283": 0.13, "As293": 0.06}}, {"eV": 1.06, "spin": "down", "filling": 1.0, "share_on_the_near_atoms": 0.68, "largest_shares": {"N273": 0.43, "N283": 0.12, "As293": 0.08}}, {"eV": 2.32, "spin": "up", "filling": 1.0, "share_on_the_near_atoms": 0.89, "largest_shares": {"As293": 0.53, "N259": 0.09}}, {"eV": 4.43, "spin": "down", "filling": 0.0, "share_on_the_near_atoms": 0.86, "largest_shares": {"As293": 0.54}}], "included_correction_for_periodic_images_eV": 0.13}, {"charge": "−2", "net_spin_moment_mu_B": 0, "atoms": [{"atom": "As293", "bonds_angstrom": {"N259": 1.957, "N8": 2.056}, "bond_angles_degrees": [96.9], "iao_charge": 0.2}, {"atom": "Si189", "bonds_angstrom": {"N235": 1.655, "N248": 1.674, "N257": 1.719, "N179": 1.948}, "bond_angles_degrees": [80.3, 107.9, 111.3, 117.3, 118.8, 119.4], "iao_charge": 1.49, "iao_charge_in_the_clean_stack": 1.46}, {"atom": "N273", "bonds_angstrom": {"Si227": 1.663, "Si195": 1.666}, "bond_angles_degrees": [139.6], "iao_charge": -1.15, "iao_charge_in_the_clean_stack": -1.07}], "new_bonds_angstrom": {"N8–As293": 2.06, "N179–Si189": 1.95, "Si221–N248": 1.86, "Si223–N250": 2.06, "N259–As293": 1.96}, "broken_bonds_angstrom": {"Si189–N273": 3.55}, "largest_move_of_a_host_atom_angstrom": {"within 5 Å": 1.88, "beyond": 0.58}, "localised_orbitals": [{"eV": 1.43, "spin": "both", "filling": 1.0, "share_on_the_near_atoms": 0.72, "largest_shares": {"N273": 0.47, "N283": 0.1, "As293": 0.07}}, {"eV": 3.41, "spin": "both", "filling": 1.0, "share_on_the_near_atoms": 0.87, "largest_shares": {"As293": 0.56, "N259": 0.09}}], "included_correction_for_periodic_images_eV": 0.48}], "higher_forms_with_the_passivant": {"charge −1": {"r²SCAN": [{"eV_higher": 0.63, "net_spin_moment_mu_B": 1, "new_bonds_angstrom": {"N8–As293": 1.95, "Si223–N250": 2.01, "N248–As293": 1.92}}]}, "charge −2": {"r²SCAN": [{"eV_higher": 1.08, "net_spin_moment_mu_B": 0, "new_bonds_angstrom": {"N8–As293": 2.05, "Si223–N250": 1.97, "N248–As293": 1.95}}]}}, "charges_tried_and_not_held_with_the_passivant": {"r²SCAN": {"+2": "a hole lay in the stack's own filled states, wholly or in part"}}, "run_times": ["r²SCAN relaxation in our DFT code, 7 runs (291 to 292 atoms): 60 to 322 s each on 16 vCPUs (AMD EPYC).", "search of the defect's forms with the learned potential PET-MAD, 2 runs (291 atoms): 236 to 432 s each on 16 vCPUs (AMD EPYC, Intel Xeon).", "r²SCAN single point with a search for lower states in our DFT code, 4 runs (291 to 292 atoms): 124 to 329 s each on 16 vCPUs (AMD EPYC, Intel Xeon).", "r²SCAN rough single points on the proposed forms in our DFT code, 3 runs (291 atoms): 87 to 169 s each on 16 vCPUs (AMD EPYC, Intel Xeon 6975P-C).", "HSE06 relaxation in our DFT code (292 atoms): 520 s on 16 vCPUs (AMD EPYC).", "HSE06 single point with a search for lower states in our DFT code (292 atoms): 599 s on 32 vCPUs (AMD EPYC).", "HSE06 relaxation in our DFT code, 3 runs (291 atoms): 21 to 39 s each on one H200.", "HSE06 single point with a search for lower states in our DFT code, 3 runs (291 atoms): 36 to 51 s each on one H200.", "HISS single point with a search for lower states in our DFT code, 3 runs (291 atoms): 60 to 78 s each on one H200.", "HISS single point with a search for lower states in our DFT code (292 atoms): 620 s on 32 vCPUs (AMD EPYC).", "TASK single point with a search for lower states in our DFT code, 4 runs (291 to 292 atoms): 135 to 543 s each on 16 vCPUs (AMD EPYC, Intel Xeon).", "r²SCAN relaxation in our DFT code, 11 runs (291 to 292 atoms): 15 to 35 s each on one H100.", "r²SCAN single point with a search for lower states in our DFT code, 4 runs (291 atoms): 13 to 25 s each on one H100.", "HSE06 relaxation in our DFT code, 5 runs (291 atoms): 20 to 54 s each on one H100.", "HSE06 single point with a search for lower states in our DFT code, 4 runs (291 atoms): 43 to 53 s each on one H100.", "HISS single point with a search for lower states in our DFT code, 4 runs (291 atoms): 56 to 77 s each on one H100.", "TASK single point with a search for lower states in our DFT code, 4 runs (291 atoms): 14 to 24 s each on one H100."]}